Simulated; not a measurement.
{"formula": "KCu4AsS4", "space_group": "P2_1", "property": "point defect", "of": {"defect": "N on S's site", "site": ["S", "2a", 0.0375, 0.4421, 0.6017]}, "method": {"name": "HSE06 supercell at one k-point, with the atoms held where r²SCAN left them after a search in PBEsol, and corrected for its size", "program": "VASP 6.6.1, with our DFT code for the band gap and the permittivities, and pydefect 0.10.1 for the correction"}, "notes": ["Only the nearest neighbours are listed, so longer bonds may be left out.", "The remaining notes are on the crystal's structure and ground state.", "r²SCAN puts Cu's and Ag's filled d levels too high, so such a compound's gap is typically 0.6 to 1.1 eV too narrow, and can close."], "caution": "Some of these results are doubtful; see the notes after them.", "structure": {"cell": {"a": 6.498, "b": 6.388, "c": 9.571, "beta": 102.97}, "sites": [["K", "2a", 0.1749, 0, 0.1363], ["Cu", "2a", 0.1347, 0.4907, 0.3889], ["Cu", "2a", 0.2065, 0.143, 0.5462], ["Cu", "2a", 0.4242, 0.1156, 0.8739], ["Cu", "2a", 0.48, 0.8543, 0.514], ["As", "2a", 0.3014, 0.6392, 0.7474], ["S", "2a", 0.0375, 0.4421, 0.6017], ["S", "2a", 0.1138, 0.9059, 0.8082], ["S", "2a", 0.3438, 0.4379, 0.9481], ["S", "2a", 0.4391, 0.622, 0.341]], "relaxed_in": "r²SCAN", "starting_structure": "a measured one from the Crystallography Open Database"}, "values": {"host_band_gap_eV": 2.25, "stable_charges": [0, -1], "transition_levels": [{"charges": "0/-1", "above_valence_band_eV": null, "below_conduction_band_eV": null}]}, "ground_state": {"method": "r²SCAN", "program": "our DFT code", "energy_above_hull_meV_per_atom": 21, "magnetic_order": "none"}, "notes_on_the_results": {"notes": ["Charges from +1 to −1 were calculated, in a supercell of 80 atoms whose images lie 12.1 Å apart. There, at one mean-value k-point, away from Γ, VASP relaxed twelve defect structures with PBEsol, and then, with r²SCAN, the best at each charge that the defect held. A relaxation stops, often at its first step in the second functional, once it is predicted to gain under 4 meV more in the first or 8 meV in the second, and that gain is counted. One that runs out of steps may have up to 50 meV left. The size correction (after Kumagai and Oba) uses a static permittivity of 9.0 to 13.6 by axis. Of three sites it is on the one that is lowest at a charge of −1, by 0.52 and 0.74 eV in PBEsol. Its other charges were started only there, and on another site its levels may differ. Of the four sites that S has, only three were calculated.", "VASP then ran HSE06 on three of the defect's structures and on the perfect cell, with the atoms held. Those are the states that were stable in r²SCAN or might become so, and the hybrid hasn't tested any other charge. The valence-band top is the perfect cell's highest level, moved by r²SCAN's step from its k-point to the true top, and the gap of 2.2 eV is HSE06's by our DFT code.", "A carrier is widely spread in the hybrid. In so small a cell its exchange with itself and the size correction then make its level too deep, so that isn't settled. In our tests such acceptors came out 0.15 to 0.35 eV deeper than measured.", "As the Fermi level rises through the gap, the defect's charge goes from 0 to −1. (0/−1) isn't settled, and came out 0.36 eV above the valence-band top and 1.88 eV below the conduction-band bottom. No positive state was found to be stable in the gap (though the crossing (+1/0) lies only 0.48 eV inside the valence band).", "Counting from the valence-band top, the study from r²SCAN's energies, in the same gap, has (0/−1) at 0.15 eV.", "At a charge of −1, it has 1 As at 1.83 Å, 3 Cu at 1.94 to 2.02 Å and 1 K at 3.04 Å, where S had 4 Cu at 2.27 to 3.10 Å, 1 As at 2.32 Å and 1 K at 3.14 Å (of which 1 Cu is now 3.44 Å away), and lies 0.3 Å off the site. At a charge of 0, with one unpaired electron and 49% of the atoms' spin on one N, one S and three Cu, it has 1 As at 1.83 Å, 3 Cu at 1.94 to 2.02 Å and 1 K at 3.05 Å, where S had 4 Cu at 2.27 to 3.10 Å, 1 As at 2.32 Å and 1 K at 3.14 Å (of which 1 Cu is now 3.43 Å away), and lies 0.3 Å off the site.", "At a charge of +1, HSE06 leaves a force of 0.7 eV/Å, net of any in the perfect cell, on an atom of a localised state that misses being stable by 0.48 eV, so that state might gain up to some tenths of an eV by relaxing. At a charge of 0 a carrier has a wide orbital, which in so small a cell gains up to 0.08 eV too much by exchange with itself, so it may be bound that much less."], "on_the_method": {"known_error": "Only two deep acceptors' levels were checked, which were 0.06 and 0.13 eV deeper than measured."}}, "run_times": {"this_property": ["Our DFT code, r²SCAN single point (20 atoms, 24 k-points): 24 s on 4 vCPUs (AMD EPYC).", "Our DFT code, HSE06 single point with band energies (20 atoms, 48 k-points, bands at 4 k-points): 4.7 min on 32 vCPUs (AMD EPYC).", "Our DFT code, r²SCAN single point with band energies (20 atoms, 48 k-points, bands at 4 k-points): 16 s on 4 vCPUs (AMD EPYC).", "Our DFT code, r²SCAN DFPT Γ-point phonons, permittivity and Born charges with their ground state (20 atoms, 60 k-points, further k-points of its own for the field's response): 3.3 min on 16 vCPUs (AMD EPYC).", "pydefect, finite-size charge corrections, 17 runs: 2 to 4 s each on 4 vCPUs, summing to 39 s.", "Its runs, timed or not, include those on the perfect crystal, and the semilocal search for the defect's structures."]}}